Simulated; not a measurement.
{"series": "Core levels of the products of the adsorption of H2O2 on bare oxides", "what_changes": "the oxide", "about": "These values are gathered from the members' own records, and the series may have further members that aren't given here. A pair of members is compared in the methods that have both. The methods disagree on it if two put it in opposite orders, each by more than any stated margin, and it's otherwise too close to tell if one is within that margin. Signs are counted likewise. A percentage is null where the mean size is within the margin. Agreement between methods doesn't show that they're right.", "quantities": [{"quantity": "O 1s binding energy from the clean face's vacuum level, in eV", "methods_and_checks": ["Plane-wave PAW DFT in VASP 6.6.1, as the difference of total energies with and without a core hole, corrected on a surface for the hole's periodic images. Each functional takes the same structure, which r²SCAN+rVV10 in our DFT code relaxed, mostly from a learned potential's proposal. Each element's binding energies are tied to one measured line, so the functionals' agreement on their size shows little, and it's their changes between members that test them. The runs have a frozen core, and on our test molecules r²SCAN's 2p shifts of Al, Si, P and S were on average 6 to 7% larger than all-electron PySCF's, by up to 0.6 eV, and some metals' were off by as large a share or more. A small shift whose initial- and final-state parts nearly cancel can be off by a larger one. A member with unlike atoms of an element gives the sort that its note names. Unless the quantity names an element, that atom can be of another element from one member to the next, as the one that binds comes first. Outside metals each face has its own zero, its vacuum level, so a change of binding energy between faces includes that of their potentials, and spectra wouldn't show it as it stands. Members can differ in their site and coverage, and their own records have the known errors."], "members": [{"member": "bare β-Ga₂O₃(010)", "note": "1s of O in O2, bonded to O, and to Ga of the surface; its own record has a doubt; its sort is unchecked against measurements. Its energy was slow to settle, probably as electrons drifted into a level that the hole pulls down, so every functional's value may include some or all of that transfer.", "r²SCAN": 537.58, "HSE06": 537.58, "PBEsol": 537.74}, {"member": "bare monoclinic ZrO₂(-111)", "note": "1s of O in HO2, bonded to O, and to 2 Zr of the surface; its own record has a doubt; its sort is unchecked against measurements. Its energy was slow to settle, probably as electrons drifted into a level that the hole pulls down, so every functional's value may include some or all of that transfer.", "r²SCAN": 537.18, "HSE06": 537.32, "PBEsol": 537.28}, {"member": "bare bixbyite In₂O₃(111)", "note": "1s of O in HO2, bonded to O, and to 2 In of the surface; its own record has a doubt. Its energy was slow to settle, probably as electrons drifted into a level that the hole pulls down, so every functional's value may include some or all of that transfer.", "r²SCAN": 537.28, "HSE06": 537.43, "PBEsol": 537.31}, {"member": "bare hexagonal La₂O₃(0001)", "note": "1s of O in OH, bonded to H, and to 3 La of the surface; its own record has a doubt; its sort is unchecked against measurements. Its energy was slow to settle, as La₂O₃'s is without a hole too.", "r²SCAN": 535.13, "HSE06": 535.13, "PBEsol": 535.22}, {"member": "bare monoclinic HfO₂(-111)", "note": "1s of O in HO2, bonded to O, and to 2 Hf of the surface; its own record has a doubt; its sort is unchecked against measurements. Its energy was slow to settle, probably as electrons drifted into a level that the hole pulls down, so every functional's value may include some or all of that transfer.", "r²SCAN": 537.36, "HSE06": 537.51, "PBEsol": 537.45}], "agreement": {"margin": 0.1, "all methods": {"on_each_member's_sign": {"agree": 5, "disagree": 0}, "on_each_pair's_order": {"agree": 7, "disagree": 0, "too_close_to_tell": 3}}, "HSE06 against r²SCAN": {"on_each_member's_sign": {"agree": 5, "disagree": 0}, "on_each_pair's_order": {"agree": 7, "disagree": 0, "too_close_to_tell": 3}, "mean_difference": 0.088, "mean_absolute_difference_as_percent_of_the_mean_size": 0.0, "mean_absolute_difference_in_changes_between_members_as_percent_of_their_mean_size": 8.9}, "PBEsol against r²SCAN": {"on_each_member's_sign": {"agree": 5, "disagree": 0}, "on_each_pair's_order": {"agree": 8, "disagree": 0, "too_close_to_tell": 2}, "mean_difference": 0.094, "mean_absolute_difference_as_percent_of_the_mean_size": 0.0, "mean_absolute_difference_in_changes_between_members_as_percent_of_their_mean_size": 5.3}}}, {"quantity": "shift from free H2O2's O bonded to H and O, in eV", "methods_and_checks": ["Plane-wave PAW DFT in VASP 6.6.1, as the difference of total energies with and without a core hole, corrected on a surface for the hole's periodic images. Each functional takes the same structure, which r²SCAN+rVV10 in our DFT code relaxed, mostly from a learned potential's proposal. Each element's binding energies are tied to one measured line, so the functionals' agreement on their size shows little, and it's their changes between members that test them. The runs have a frozen core, and on our test molecules r²SCAN's 2p shifts of Al, Si, P and S were on average 6 to 7% larger than all-electron PySCF's, by up to 0.6 eV, and some metals' were off by as large a share or more. A small shift whose initial- and final-state parts nearly cancel can be off by a larger one. A member with unlike atoms of an element gives the sort that its note names. Unless the quantity names an element, that atom can be of another element from one member to the next, as the one that binds comes first. Outside metals each face has its own zero, its vacuum level, so a change of binding energy between faces includes that of their potentials, and spectra wouldn't show it as it stands. Members can differ in their site and coverage, and their own records have the known errors."], "members": [{"member": "bare β-Ga₂O₃(010)", "note": "1s of O in O2, bonded to O, and to Ga of the surface; counted from free H2O2's O bonded to H and O; its own record has a doubt; its sort is unchecked against measurements. Its energy was slow to settle, probably as electrons drifted into a level that the hole pulls down, so every functional's value may include some or all of that transfer.", "r²SCAN": -3.3, "HSE06": -3.31, "PBEsol": -3.23}, {"member": "bare monoclinic ZrO₂(-111)", "note": "1s of O in HO2, bonded to O, and to 2 Zr of the surface; counted from free H2O2's O bonded to H and O; its own record has a doubt; its sort is unchecked against measurements. Its energy was slow to settle, probably as electrons drifted into a level that the hole pulls down, so every functional's value may include some or all of that transfer.", "r²SCAN": -3.69, "HSE06": -3.57, "PBEsol": -3.69}, {"member": "bare bixbyite In₂O₃(111)", "note": "1s of O in HO2, bonded to O, and to 2 In of the surface; counted from free H2O2's O bonded to H and O; its own record has a doubt. Its energy was slow to settle, probably as electrons drifted into a level that the hole pulls down, so every functional's value may include some or all of that transfer.", "r²SCAN": -3.6, "HSE06": -3.46, "PBEsol": -3.66}, {"member": "bare hexagonal La₂O₃(0001)", "note": "1s of O in OH, bonded to H, and to 3 La of the surface; counted from free H2O2's O bonded to H and O; its own record has a doubt; its sort is unchecked against measurements. Its energy was slow to settle, as La₂O₃'s is without a hole too.", "r²SCAN": -5.74, "HSE06": -5.76, "PBEsol": -5.75}, {"member": "bare monoclinic HfO₂(-111)", "note": "1s of O in HO2, bonded to O, and to 2 Hf of the surface; counted from free H2O2's O bonded to H and O; its own record has a doubt; its sort is unchecked against measurements. Its energy was slow to settle, probably as electrons drifted into a level that the hole pulls down, so every functional's value may include some or all of that transfer.", "r²SCAN": -3.51, "HSE06": -3.39, "PBEsol": -3.52}], "agreement": {"margin": 0.1, "all methods": {"on_each_member's_sign": {"agree": 5, "disagree": 0}, "on_each_pair's_order": {"agree": 7, "disagree": 0, "too_close_to_tell": 3}}, "HSE06 against r²SCAN": {"on_each_member's_sign": {"agree": 5, "disagree": 0}, "on_each_pair's_order": {"agree": 7, "disagree": 0, "too_close_to_tell": 3}, "mean_difference": 0.07, "mean_absolute_difference_as_percent_of_the_mean_size": 2.1, "mean_absolute_difference_in_changes_between_members_as_percent_of_their_mean_size": 8.9}, "PBEsol against r²SCAN": {"on_each_member's_sign": {"agree": 5, "disagree": 0}, "on_each_pair's_order": {"agree": 8, "disagree": 0, "too_close_to_tell": 2}, "mean_difference": -0.002, "mean_absolute_difference_as_percent_of_the_mean_size": 0.8, "mean_absolute_difference_in_changes_between_members_as_percent_of_their_mean_size": 5.3}}}, {"quantity": "shift from the substrate's own line, of a surface atom that the species has changed, in eV", "methods_and_checks": ["Plane-wave PAW DFT in VASP 6.6.1, as the difference of total energies with and without a core hole, corrected on a surface for the hole's periodic images. Each functional takes the same structure, which r²SCAN+rVV10 in our DFT code relaxed, mostly from a learned potential's proposal. Each element's binding energies are tied to one measured line, so the functionals' agreement on their size shows little, and it's their changes between members that test them. The runs have a frozen core, and on our test molecules r²SCAN's 2p shifts of Al, Si, P and S were on average 6 to 7% larger than all-electron PySCF's, by up to 0.6 eV, and some metals' were off by as large a share or more. A small shift whose initial- and final-state parts nearly cancel can be off by a larger one. A member with unlike atoms of an element gives the sort that its note names. Unless the quantity names an element, that atom can be of another element from one member to the next, as the one that binds comes first. Outside metals each face has its own zero, its vacuum level, so a change of binding energy between faces includes that of their potentials, and spectra wouldn't show it as it stands. Members can differ in their site and coverage, and their own records have the known errors."], "members": [{"member": "bare β-Ga₂O₃(010)", "note": "2p3/2 of surface Ga bonded to 3 O, and to O of the species; its sort is unchecked against measurements", "r²SCAN": 0.3, "HSE06": 0.31, "PBEsol": 0.32}, {"member": "bare monoclinic ZrO₂(-111)", "note": "3d5/2 of surface Zr bonded to 6 O, and to O of the species; its sort is unchecked against measurements", "r²SCAN": -0.06, "HSE06": -0.05, "PBEsol": -0.06}, {"member": "bare bixbyite In₂O₃(111)", "note": "3d5/2 of surface In bonded to 5 O, and to O of the species", "r²SCAN": 0.22, "HSE06": 0.24, "PBEsol": 0.2}, {"member": "bare hexagonal La₂O₃(0001)", "note": "1s of surface O bonded to O and 3 La; its own record has a doubt; its sort is unchecked against measurements. Its energy was slow to settle, as La₂O₃'s is without a hole too.", "r²SCAN": 2.95, "HSE06": 3.07, "PBEsol": 2.86}, {"member": "bare monoclinic HfO₂(-111)", "note": "4f7/2 of surface Hf bonded to 6 O, and to O of the species; its sort is unchecked against measurements", "r²SCAN": -0.06, "HSE06": -0.05, "PBEsol": -0.05}], "agreement": {"margin": 0.1, "all methods": {"on_each_member's_sign": {"agree": 3, "disagree": 0, "too_close_to_tell": 2}, "on_each_pair's_order": {"agree": 8, "disagree": 0, "too_close_to_tell": 2}}, "HSE06 against r²SCAN": {"on_each_member's_sign": {"agree": 3, "disagree": 0, "too_close_to_tell": 2}, "on_each_pair's_order": {"agree": 8, "disagree": 0, "too_close_to_tell": 2}, "mean_difference": 0.034, "mean_absolute_difference_as_percent_of_the_mean_size": 4.7, "mean_absolute_difference_in_changes_between_members_as_percent_of_their_mean_size": 3.6}, "PBEsol against r²SCAN": {"on_each_member's_sign": {"agree": 3, "disagree": 0, "too_close_to_tell": 2}, "on_each_pair's_order": {"agree": 8, "disagree": 0, "too_close_to_tell": 2}, "mean_difference": -0.016, "mean_absolute_difference_as_percent_of_the_mean_size": 3.9, "mean_absolute_difference_in_changes_between_members_as_percent_of_their_mean_size": 3.9}}}]}